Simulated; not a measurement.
{"formula": "ZnGe2P", "space_group": "Pmm2", "property": "electric field gradients and quadrupole couplings", "method": {"name": "r²SCAN", "program": "dft", "known_error": "In our tests on 74 crystals, 83 quadrupole couplings of various elements lay typically 10% from the measured ones, and within 25% four times in five, though small ones can be far off."}, "notes": ["The gradients are for atoms at rest. Vzz is the tensor's principal value of largest size. A coupling is the size of eQVzz/h, for the isotope's tabulated quadrupole moment Q (Stone, IAEA, INDC(NDS)-0833, 2021). A site's number counts its element's sites in the structure's order."], "caution": "Some of these results are doubtful; see the notes after them.", "values": {"sites": {"Zn": {"Vzz_1e21_V_per_m2": 7.51, "asymmetry": 0.21, "Vzz_axis": "along a", "isotope": "67Zn", "quadrupole_coupling_size_MHz": 22.2, "highest_NQR_line_MHz": 6.59}, "Ge1": {"Vzz_1e21_V_per_m2": 11.5, "asymmetry": 0.82, "isotope": "73Ge", "quadrupole_coupling_size_MHz": 54.7, "highest_NQR_line_MHz": 8.6}, "Ge2": {"Vzz_1e21_V_per_m2": 2.96, "asymmetry": 0.65, "isotope": "73Ge", "quadrupole_coupling_size_MHz": 14.0, "highest_NQR_line_MHz": 2.25}, "P": {"Vzz_1e21_V_per_m2": -5.31, "asymmetry": 0.41}}}, "structure": {"cell": {"a": 3.513, "b": 4.004, "c": 5.971}, "sites": [["Zn", "1a", 0, 0, 0], ["Ge", "1c", 0.5, 0, 0.3033], ["Ge", "1d", 0.5, 0.5, 0.543], ["P", "1b", 0, 0.5, 0.7947]], "relaxed_in": "r²SCAN", "starting_structure": "a calculated one from the Alexandria database"}, "ground_state": {"method": "r²SCAN", "program": "dft", "energy_above_hull_meV_per_atom": 90, "magnetic_order": "none"}, "notes_on_the_results": {"notes": ["At Ge1, Ge2 and P, a coarser mesh of k-points may change the gradient by up to a quarter, or by 0.04 × 10²¹ V/m² where it is small.", "Where the asymmetry is near 1, Vzz's sign and axis say little."]}, "run_times": {"this_property": ["r²SCAN single point with electric field gradients, 2 runs (4 atoms): 15 s (4,590 k-points) and 33 s (11,960 k-points) on 16 vCPUs (AMD EPYC)."]}}